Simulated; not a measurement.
{"material": "amorphous SiO₂/largely crystalline HfO₂ with an oxide layer of 50% Y and 50% Zr", "family": "dipole layers between amorphous silica and largely crystalline hafnia", "design": {"dopant": "Y", "codopant": "Zr", "share": 50}, "added_cations_1e14_per_cm2": {"Y": 3.63, "Zr": 3.63}, "method": "Learned potentials made this structure. NEP89 quenched the two films, and PET-MAD relaxed them, and then, with every mass set to 25 u, melted the middle of the stack at 5000 K, held it at 3200 K for 4.5 ps, cooled it to 1400 K in 9 ps and then to 100 K, and relaxed it. r²SCAN at 500 eV (PAW, Γ point, dipole correction) then relaxed it for up to 12 steps, towards 0.12 eV/Å. Atoms tagged 0 stayed where the potentials put them, and those tagged 2 moved as one body. The undoped stacks' and crystalline oxides' values were calculated beforehand in the DFT code, with the same PAW files. A threshold shift is the vacuum step of a blank, which is the same stack with a layer of HfO₂, less this stack's.", "check_against_measurements": "This method missed its check: for six elements, differences between mean shifts were 0.32 V off, where 0.25 was allowed and predicting no change gives 0.44. That supports a large change's direction, and not its size. The other quantities are unchecked. Measured with Y alone, in other stacks: −0.14 V for 0.1 nm of its oxide, and −0.22 V for 0.7 nm (Zheng et al., IEEE Transactions on Electron Devices, 2022). No measured shift was compared for Zr.", "limits": "There is no silicon channel, gate metal or fixed charge, and the layer was put at the interface by hand. The potentials have no explicit long-range electrostatics. PET-MAD's energies favour large dipoles more than r²SCAN's do, so it probably exaggerates differences between layers. The slab's free faces can set its gap. The melt's height is fixed by an assumed volume for each oxide, which the added thickness mostly repeats.", "note": "This is one small glass. Its step scatters from glass to glass by 0.6 to 1.2 V, depending on the layer, so only the mean of many is a prediction. A state's shares are as the DFT code divides it among the atoms, and another division would give other shares.", "zero_of_the_shifts": "The blank only adds HfO₂ to HfO₂, which should shift nothing, yet its vacuum step lies 0.26 ± 0.05 V from that of the stack with no layer, for an unknown cause. So the zero of these shifts is unsure by about that much, and those from the blank were mostly more negative than the measured ones.", "threshold_shift_of_all_cells_V": {"mean": -0.286, "standard_error": 0.068, "cells": 128, "mean_from_the_stack_with_no_layer": -0.021}, "r2SCAN": {"vacuum_step_hafnia_less_silica_eV": -0.198, "slab_gap_eV": 3.896, "highest_filled_state_shares": {"Si": 0.0, "O": 0.95, "Hf": 0.05, "Zr": 0.0, "Y": 0.0}, "lowest_empty_state_shares": {"Si": 0.01, "O": 0.38, "Hf": 0.16, "Zr": 0.4, "Y": 0.05}, "threshold_shift_V": -1.198, "largest_force_left_eV_per_angstrom": 0.108, "dopants": {"Y": {"effective_coordination_number": 5.47, "oxygen_bond_angstrom": 2.262, "share_of_its_oxygens_on_Si": 0.39, "share_of_its_oxygens_on_Hf": 0.7}, "Zr": {"effective_coordination_number": 5.82, "oxygen_bond_angstrom": 2.097, "share_of_its_oxygens_on_Si": 0.23, "share_of_its_oxygens_on_Hf": 0.73}}, "Si_O_Si_bridges": 42, "oxygens_on_one_Si": 12, "O_O_bonds": 0}, "structure_from_the_learned_potentials": {"cell_angstrom": [10.5, 10.5, 29.0], "elements": "Si O O Si O O O O O O O O O O Si O O O O Si O Si O Si O O O Si O O Si O Si Si O O O O O Si O O Si Si Si Si Si O O O O O O Si Si O O O Si Si Si Si O O O O O O Si Si O O O O Hf O O Hf Hf O O Hf O O O O O Hf Hf O O Hf Hf O O Hf O O O O O Hf O O O Hf Hf Hf O O Hf O O O Hf O O O O O O O O Hf O Hf Hf Hf Hf O O O O O O O O Hf Hf Hf Hf O O O O O O O O O O O Zr Y Zr O Zr Y O Y Zr O O O O Y", "tags": "1001111100110100100000001010110110011001000101000001100100111100111110012212212222211111122211212111212122211212122211221122112121112212122211111111111111111111111111", "positions_angstrom": [[5.535, 4.933, 9.92], [6.033, 1.217, 6.4], [3.886, 8.082, 8.716], [2.736, 5.127, 13.265], [0.058, 1.116, 12.812], [3.514, 5.44, 19.304], [9.936, 0.529, 10.078], [6.651, 3.748, 10.2], [4.447, 2.524, 8.126], [1.002, 2.716, 5.363], [4.04, 4.391, 10.259], [7.805, 8.028, 16.712], [8.086, 0.843, 8.086], [1.7, 7.756, 10.014], [3.244, 1.565, 8.656], [6.092, 9.52, 7.932], [0.375, 6.447, 12.015], [9.304, 9.105, 8.134], [6.905, 5.936, 6.128], [1.547, 9.244, 5.967], [5.449, 5.414, 8.379], [9.769, 4.477, 8.596], [0.288, 3.91, 7.495], [2.596, 6.413, 6.09], [3.225, 0.819, 13.443], [10.462, 9.365, 5.688], [7.783, 9.606, 10.068], [6.982, 0.121, 7.102], [6.747, 8.52, 12.163], [5.875, 6.14, 10.903], [2.14, 1.703, 5.978], [2.459, 3.81, 12.29], [8.127, 8.704, 11.346], [4.805, 9.402, 8.903], [7.857, 9.764, 6.034], [9.058, 3.268, 9.377], [4.198, 5.356, 14.034], [8.753, 5.523, 7.905], [1.642, 5.239, 5.492], [3.566, 3.168, 11.2], [5.622, 3.816, 6.227], [9.032, 7.354, 6.071], [8.516, 5.862, 6.341], [8.074, 7.188, 15.347], [4.952, 2.414, 6.576], [9.515, 0.877, 11.636], [9.152, 8.893, 6.499], [4.192, 6.049, 6.07], [2.104, 0.169, 5.426], [2.278, 7.878, 5.385], [9.487, 4.816, 5.48], [2.916, 2.033, 10.194], [1.462, 8.79, 12.481], [5.515, 5.344, 6.743], [2.284, 7.912, 8.467], [5.125, 9.674, 10.476], [2.138, 6.531, 7.645], [2.01, 1.713, 7.614], [8.855, 10.326, 9.082], [1.623, 7.419, 11.617], [9.667, 5.951, 11.075], [8.143, 3.43, 10.713], [3.814, 0.082, 8.494], [1.738, 9.137, 7.57], [10.424, 5.436, 9.739], [5.994, 0.426, 12.831], [8.761, 7.302, 10.944], [4.764, 2.748, 12.149], [5.512, 9.659, 12.04], [0.465, 4.179, 5.905], [3.65, 2.209, 5.628], [4.391, 8.774, 12.845], [7.239, 9.889, 23.571], [1.992, 2.878, 23.588], [6.804, 8.184, 19.227], [1.992, 9.882, 23.576], [4.435, 6.375, 23.637], [3.163, 7.494, 19.058], [5.864, 2.878, 22.097], [9.679, 2.882, 23.634], [7.239, 2.885, 23.564], [0.619, 9.883, 22.104], [9.681, 6.385, 23.628], [2.459, 3.036, 18.315], [0.097, 2.823, 16.02], [5.918, 9.823, 20.076], [0.28, 4.931, 17.878], [2.769, 9.523, 13.94], [8.662, 5.536, 17.868], [1.991, 6.385, 23.587], [4.435, 2.872, 23.632], [0.621, 2.884, 22.113], [5.467, 4.745, 19.067], [6.636, 9.992, 17.748], [10.004, 4.632, 21.819], [10.13, 9.503, 14.048], [2.028, 8.13, 21.624], [8.499, 3.746, 18.423], [0.225, 0.539, 17.742], [10.357, 8.472, 17.582], [7.276, 8.132, 21.619], [10.127, 8.19, 19.563], [10.002, 8.134, 21.813], [2.209, 7.216, 17.411], [2.031, 4.635, 21.631], [8.534, 8.133, 23.201], [3.283, 1.125, 23.209], [10.031, 2.556, 17.862], [2.836, 9.449, 18.61], [7.277, 4.64, 21.615], [3.79, 2.329, 16.913], [4.434, 9.875, 23.635], [8.496, 9.372, 19.355], [9.68, 9.883, 23.627], [8.53, 1.133, 23.198], [7.274, 1.133, 21.613], [5.972, 2.979, 19.897], [0.659, 9.804, 20.076], [10.003, 1.136, 21.814], [4.748, 1.126, 21.813], [8.842, 7.928, 14.143], [5.935, 6.45, 19.998], [4.753, 4.629, 21.822], [3.283, 8.125, 23.21], [8.541, 6.838, 19.338], [1.541, 9.448, 16.786], [8.531, 4.632, 23.201], [6.656, 1.081, 19.326], [5.865, 9.878, 22.102], [0.543, 2.849, 19.864], [0.964, 8.212, 15.087], [4.777, 1.201, 18.467], [2.027, 1.137, 21.625], [4.751, 8.126, 21.819], [0.956, 6.55, 19.931], [7.241, 6.384, 23.58], [2.677, 0.694, 17.035], [0.622, 6.383, 22.11], [5.87, 6.379, 22.107], [3.286, 4.626, 23.215], [1.618, 4.561, 19.393], [8.3, 1.347, 18.149], [3.399, 2.905, 15.046], [4.677, 4.133, 17.262], [6.675, 6.507, 14.73], [4.926, 7.99, 18.201], [8.736, 4.71, 11.58], [6.234, 3.358, 14.76], [1.224, 0.072, 14.947], [2.861, 6.495, 12.273], [8.368, 2.042, 11.55], [1.572, 5.022, 14.343], [8.735, 9.999, 17.293], [5.387, 6.773, 12.795], [5.004, 1.83, 13.945], [5.059, 0.932, 15.844], [5.61, 4.888, 15.626], [0.832, 6.182, 15.991], [9.053, 10.373, 15.37], [1.983, 0.944, 19.326], [4.629, 9.944, 17.271], [3.462, 9.058, 15.764], [6.662, 5.487, 17.463], [9.036, 9.814, 12.188], [9.084, 5.968, 15.876], [1.342, 2.282, 14.356]]}, "structure_after_r2SCAN": {"cell_angstrom": [10.5, 10.5, 29.0], "elements": "Si O O Si O O O O O O O O O O Si O O O O Si O Si O Si O O O Si O O Si O Si Si O O O O O Si O O Si Si Si Si Si O O O O O O Si Si O O O Si Si Si Si O O O O O O Si Si O O O O Hf O O Hf Hf O O Hf O O O O O Hf Hf O O Hf Hf O O Hf O O O O O Hf O O O Hf Hf Hf O O Hf O O O Hf O O O O O O O O Hf O Hf Hf Hf Hf O O O O O O O O Hf Hf Hf Hf O O O O O O O O O O O Zr Y Zr O Zr Y O Y Zr O O O O Y", "tags": "1001111100110100100000001010110110011001000101000001100100111100111110012212212222211111122211212111212122211212122211221122112121112212122211111111111111111111111111", "positions_angstrom": [[5.524, 4.87, 9.899], [6.033, 1.217, 6.4], [3.886, 8.082, 8.716], [2.648, 5.037, 13.214], [0.011, 1.072, 12.759], [3.371, 5.249, 19.16], [9.924, 0.486, 10.067], [6.622, 3.663, 10.124], [4.447, 2.524, 8.126], [1.002, 2.716, 5.363], [4.023, 4.347, 10.228], [7.698, 7.858, 16.532], [8.086, 0.843, 8.086], [1.671, 7.718, 9.991], [3.244, 1.565, 8.656], [6.092, 9.52, 7.932], [0.3, 6.418, 12.015], [9.304, 9.105, 8.134], [6.905, 5.936, 6.128], [1.547, 9.244, 5.967], [5.449, 5.414, 8.379], [9.769, 4.477, 8.596], [0.288, 3.91, 7.495], [2.596, 6.413, 6.09], [3.165, 0.746, 13.35], [10.462, 9.365, 5.688], [7.744, 9.58, 10.031], [6.982, 0.121, 7.102], [6.698, 8.429, 12.099], [5.901, 6.048, 10.897], [2.14, 1.703, 5.978], [2.407, 3.751, 12.21], [8.073, 8.644, 11.29], [4.805, 9.402, 8.903], [7.857, 9.764, 6.034], [9.053, 3.251, 9.344], [4.108, 5.24, 13.959], [8.753, 5.523, 7.905], [1.642, 5.239, 5.492], [3.548, 3.124, 11.175], [5.622, 3.816, 6.227], [9.032, 7.354, 6.071], [8.516, 5.862, 6.341], [7.981, 6.996, 15.192], [4.952, 2.414, 6.576], [9.463, 0.826, 11.609], [9.152, 8.893, 6.499], [4.192, 6.049, 6.07], [2.104, 0.169, 5.426], [2.278, 7.878, 5.385], [9.487, 4.816, 5.48], [2.884, 1.999, 10.179], [1.401, 8.74, 12.415], [5.515, 5.344, 6.743], [2.284, 7.912, 8.467], [5.113, 9.672, 10.463], [2.138, 6.531, 7.645], [2.01, 1.713, 7.614], [8.834, 10.311, 9.079], [1.56, 7.359, 11.584], [9.614, 5.91, 11.057], [8.109, 3.376, 10.663], [3.814, 0.082, 8.494], [1.738, 9.137, 7.57], [10.425, 5.407, 9.746], [5.984, 0.337, 12.818], [8.731, 7.263, 10.852], [4.743, 2.693, 12.115], [5.488, 9.584, 12.021], [0.465, 4.179, 5.905], [3.65, 2.209, 5.628], [4.349, 8.697, 12.784], [7.089, 9.645, 23.406], [1.841, 2.634, 23.423], [6.661, 7.945, 19.071], [1.842, 9.638, 23.411], [4.285, 6.131, 23.472], [3.026, 7.298, 18.972], [5.714, 2.634, 21.932], [9.529, 2.638, 23.469], [7.089, 2.641, 23.399], [0.469, 9.639, 21.94], [9.53, 6.141, 23.463], [2.408, 2.82, 18.271], [-0.031, 2.633, 15.94], [5.759, 9.581, 19.908], [0.145, 4.716, 17.753], [2.714, 9.464, 13.853], [8.538, 5.294, 17.724], [1.841, 6.141, 23.422], [4.285, 2.629, 23.467], [0.471, 2.64, 21.948], [5.335, 4.521, 18.969], [6.505, 9.756, 17.597], [9.854, 4.388, 21.654], [10.044, 9.33, 13.965], [1.877, 7.886, 21.46], [8.332, 3.525, 18.322], [0.083, 0.314, 17.621], [10.223, 8.247, 17.44], [7.126, 7.888, 21.455], [9.976, 7.961, 19.414], [9.852, 7.89, 21.648], [2.077, 7.043, 17.314], [1.88, 4.391, 21.467], [8.384, 7.889, 23.037], [3.133, 0.881, 23.045], [9.846, 2.315, 17.754], [2.726, 9.255, 18.479], [7.127, 4.396, 21.45], [3.695, 2.115, 16.848], [4.284, 9.631, 23.47], [8.353, 9.153, 19.21], [9.53, 9.639, 23.462], [8.38, 0.889, 23.034], [7.124, 0.889, 21.448], [5.828, 2.731, 19.756], [0.524, 9.558, 19.913], [9.853, 0.892, 21.65], [4.598, 0.882, 21.648], [8.749, 7.745, 13.987], [5.776, 6.24, 19.856], [4.603, 4.385, 21.657], [3.133, 7.881, 23.045], [8.397, 6.61, 19.167], [1.416, 9.251, 16.68], [8.381, 4.388, 23.037], [6.533, 0.839, 19.196], [5.715, 9.635, 21.937], [0.38, 2.613, 19.692], [0.828, 8.036, 14.999], [4.671, 0.971, 18.331], [1.877, 0.894, 21.46], [4.601, 7.882, 21.654], [0.807, 6.324, 19.782], [7.091, 6.14, 23.416], [2.538, 0.516, 16.904], [0.472, 6.139, 21.945], [5.72, 6.135, 21.942], [3.136, 4.382, 23.05], [1.486, 4.343, 19.26], [8.134, 1.125, 17.972], [3.344, 2.79, 14.991], [4.594, 3.915, 17.178], [6.568, 6.334, 14.612], [4.776, 7.766, 18.062], [8.684, 4.663, 11.538], [6.193, 3.221, 14.746], [1.138, -0.094, 14.842], [2.783, 6.429, 12.243], [8.31, 1.98, 11.487], [1.478, 4.886, 14.275], [8.591, 9.765, 17.145], [5.302, 6.681, 12.752], [4.96, 1.736, 13.911], [4.932, 0.731, 15.718], [5.477, 4.734, 15.562], [0.698, 6.031, 15.915], [8.939, 10.2, 15.242], [1.834, 0.731, 19.191], [4.501, 9.717, 17.169], [3.347, 8.866, 15.65], [6.528, 5.332, 17.366], [8.98, 9.753, 12.133], [8.955, 5.762, 15.734], [1.267, 2.152, 14.326]]}, "run_times": ["melt and quench of 2 cells with the learned potential PET-MAD, 64 runs (166 atoms): 2,063 to 6,118 s each on 4 vCPUs (AMD EPYC, Intel Xeon).", "r²SCAN relaxation, 128 runs (166 atoms): 125 to 1,102 s each on 16 vCPUs (AMD EPYC, Intel Xeon).", "HSE06 single point, 4 runs (166 atoms): 423 to 1,475 s each on 16 vCPUs (AMD EPYC, Intel Xeon)."]}